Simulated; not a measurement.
{"formula": "Fe2CoRhP2", "space_group": "Pmc2_1", "property": "relaxed structure and formation energy", "method": {"name": "r²SCAN", "program": "dft", "known_error": "On magnetic metals in our tests, it missed measured formation enthalpies by 0.08 eV per atom and volumes by 2% on average. Its competing phases and elements may have used any of our builds. Put on one zero, their energies agreed within 0.13 meV per atom in nine of ten, but about one magnetic run in fifty ended in another state."}, "notes": ["A learned potential took the relaxation's first steps, and DFT finished it. No distortion of lower symmetry was looked for, except any that an order of spins or orbitals brings, so the crystal may be unstable against one.", "The hull is built from a list of measured and predicted phases of these elements, in the same method. Most of those were relaxed by a learned potential and then loosely by DFT, which in a few left the potential's cell as it was.", "In our tests the cohesive energies of 22 transition metals missed by 0.4 eV per atom on average, and a compound carries its elements' errors in proportion.", "The states at the Fermi level are averaged over about 0.1 eV.", "A label such as Fe1 counts that element's sites, in the structure's order.", "Our list of phases has no other structure of this formula, so none was compared.", "r²SCAN puts the magnetic metals Cr, Fe and Co too low in energy beside many of their compounds, so one that has been made can seem unstable, most of all where that element is among its competing phases. In our tests, the formation energies of CoSb, Co₂P, Zr₂Co, HfCo₂, FeGe, FeSi and Cr₃Si lay about 0.1 to 0.2 eV per atom above measured ones, but those of Pt's alloys with Cr or Fe (CrPt₃, FePt, FePt₃ and Fe₃Pt) lay about as far below.", "r²SCAN can give a metal moments that are too large, or that the real one lacks, and can choose the wrong order."], "values": {"formation_energy_eV_per_atom": -0.464, "energy_above_hull_meV_per_atom": 44, "cohesive_energy_eV_per_atom": 4.84, "band_gap_eV": 0.0, "states_at_fermi_level_per_eV_per_atom": 0.48, "unenhanced_sommerfeld_coefficient_mJ_per_K2_per_mol_of_atoms": 1.14, "density_g_per_cm3": 8.16, "volume_Å3_per_atom": 11.37, "magnetic_order": "ferromagnetic", "kind_of_order_is_decided_in_this_method": true, "net_moment_μB_per_formula_unit": 3.85, "dimensions_of_bonding": 3, "is_polar": true, "nearest_neighbours_Å": {"Fe–P": 2.15, "Co–P": 2.19, "Rh–P": 2.32}, "neighbours": {"Fe1": "5 P (1 at 2.33, 2 at 2.52 and 2 at 2.53 Å), 4 Fe (2 at 2.64 and 2 at 2.71 Å), 2 Co at 2.67 and 2.78 Å and 2 Rh at 2.80 Å [1 more P at 3.29 Å]", "Fe2": "4 P (1 at 2.15, 1 at 2.19 and 2 at 2.23 Å), 2 Co at 2.59 Å, 4 Fe (2 at 2.64 and 2 at 2.71 Å) and 2 Rh at 2.72 and 2.78 Å [FeP₄ tetrahedron, angles 102 to 115°]", "Co": "4 P (1 at 2.19, 1 at 2.22 and 2 at 2.23 Å), 4 Fe (2 at 2.59, 1 at 2.67 and 1 at 2.78 Å) and 4 Rh (2 at 2.70 and 2 at 2.71 Å) [CoP₄ tetrahedron, angles 102 to 117°]", "Rh": "5 P (1 at 2.32, 2 at 2.49 and 2 at 2.62 Å), 4 Co (2 at 2.70 and 2 at 2.71 Å) and 4 Fe (1 at 2.72, 1 at 2.78 and 2 at 2.80 Å)", "P1": "2 Co at 2.19 and 2.22 Å, 3 Fe (2 at 2.23 and 1 at 2.33 Å) and 4 Rh (2 at 2.49 and 2 at 2.62 Å)", "P2": "6 Fe (2 at 2.15 to 2.19 and 4 at 2.52 to 2.53 Å), 2 Co at 2.23 Å and 1 Rh at 2.32 Å"}, "shortest_distances_of_other_pairs_Å": {"Rh–Rh": 3.18, "Co–Co": 3.56}, "lowest_mixture_of_other_formulas": [{"formula": "FeCoP", "space_group": "Pnma", "share_of_atoms": 0.5, "formation_energy_eV_per_atom": -0.432, "structure_is_from": "the Materials Project"}, {"formula": "Rh2P", "space_group": "Fm-3m", "share_of_atoms": 0.25, "formation_energy_eV_per_atom": -0.844, "structure_is_from": "the Materials Project"}, {"formula": "Fe3P", "space_group": "I-4", "share_of_atoms": 0.167, "formation_energy_eV_per_atom": -0.264, "structure_is_from": "the Materials Project"}, {"formula": "FeP", "space_group": "Pnma", "share_of_atoms": 0.083, "formation_energy_eV_per_atom": -0.45, "structure_is_from": "the Materials Project"}], "energy_above_that_mixture_meV_per_atom": 44}, "structure": {"cell": {"a": 3.558, "b": 6.527, "c": 5.878}, "sites": [["Fe", "2a", 0, 0.0787, 0], ["Fe", "2b", 0.5, 0.1791, 0.3302], ["Co", "2a", 0, 0.3189, 0.6103], ["Rh", "2b", 0.5, 0.4066, 0.9421], ["P", "2a", 0, 0.3655, 0.236], ["P", "2b", 0.5, 0.1279, 0.6982]], "relaxed_in": "r²SCAN", "before_relaxation": {"source": "a calculated one from the Open Quantum Materials Database", "space_group": "Pmc2_1", "cell": {"a": 3.608, "b": 6.579, "c": 5.789}, "sites": [["Fe", "2a", 0, 0.0806, 0], ["Fe", "2b", 0.5, 0.1797, 0.3297], ["Co", "2a", 0, 0.316, 0.6114], ["Rh", "2b", 0.5, 0.409, 0.9424], ["P", "2a", 0, 0.3621, 0.2317], ["P", "2b", 0.5, 0.1252, 0.7005]]}}, "notes_on_the_results": {"notes": ["Through its 5 P, Fe1 shares edges with 8 Fe, 2 Co and 2 Rh, and corners with 6 Fe (Fe–P–Fe 135 to 139°), 6 Co and 4 Rh. Through its 4 P, Fe2 shares edges with 4 Fe, 2 Co and 2 Rh, and corners with 6 Fe (Fe–P–Fe 106 to 135°), 4 Co and 6 Rh. Through its 4 P, Co shares edges with 4 Fe and 4 Rh, and corners with 10 Fe, 4 Co (Co–P–Co 106 to 118°) and 2 Rh. Through its 5 P, Rh shares edges with 4 Fe, 4 Co and 4 Rh, and corners with 10 Fe, 2 Co and 4 Rh (Rh–P–Rh 138°).", "The formation energy is relative to ferromagnetic bcc Fe, ferromagnetic fcc Co (lower in r²SCAN than its usual form), fcc Rh and black P (measured enthalpies usually start from red P or else from white P, which lies higher)."]}, "run_times": {"relaxation_and_ground_state": ["The learned potential PET-OMat, first guess at the structure, which DFT may not use (12 atoms): 11 s on 4 vCPUs (Intel Xeon).", "r²SCAN single point, 2 runs (12 atoms): 19 s (72 k-points, spin-polarised) and 22 s (320 k-points, light settings) on 4 vCPUs (AMD EPYC).", "r²SCAN single point, 41 runs (spin-polarised): from 12 s (12 atoms, 320 k-points, light settings) to 61 s (24 atoms, 160 k-points, light settings) on 16 vCPUs (AMD EPYC), summing to 20 min.", "r²SCAN relaxation, 5 runs (spin-polarised): from 35 s (12 atoms, 280 k-points, 7 steps) to 89 s (24 atoms, 140 k-points, 13 steps) on 16 vCPUs, summing to 5.5 min.", "r²SCAN single point (12 atoms, 320 k-points, spin-polarised, light settings): 69 s on 16 vCPUs (AMD EPYC).", "r²SCAN single point with band energies (12 atoms, 660 k-points, bands at 282 k-points, spin-polarised): 47 s on 16 vCPUs (AMD EPYC).", "Together these used 7.4 vCPU-hours."]}}